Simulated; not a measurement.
{"formula": "PrOsPO", "space_group": "P4/nmm", "property": "relaxed structure and formation energy", "method": {"name": "r²SCAN", "program": "our DFT code", "known_error": "On compounds of trivalent lanthanides with 4f in the core in our tests, it missed measured volumes by 1.5% and five formation enthalpies by 0.1 eV per atom on average. Its competing phases and elements may have used any of our builds. Put on one zero, their energies agreed within 0.13 meV per atom in nine of ten, but about one magnetic run in fifty ended in another state."}, "notes": ["A learned potential took the relaxation's first steps, and DFT finished it. No distortion of lower symmetry was looked for, except any that an order of spins or orbitals brings, so the crystal may be unstable against one.", "The values with spin–orbit coupling rest on a further run, with no atom moved. All the others leave it out. The coupling's change in the states at the Fermi level is from a coarse mesh of k-points, which in our tests left it up to 0.06 per eV per atom off.", "The hull is built from a list of measured and predicted phases of these elements, in the same method. Most of those were relaxed by a learned potential and then loosely by DFT, which in a few left the potential's cell as it was.", "The states at the Fermi level are averaged over about 0.1 eV.", "Our list of phases has no other structure of this formula, so none was compared.", "Pr is calculated as trivalent, with its 4f electrons held in the core, so their moment and levels are left out. Its PAW file is pslibrary's, regenerated with an added f projector that was set by agreement with VASP.", "Holding 4f in the core leaves false steps in formation energy from one lanthanide to the next. In our tests against measurement, and relative to La₂O₃, the sesquioxides in plain r²SCAN are bound too weakly by 0.4 eV for each Pr, 0.25 for Nd and 0.1 for Sm, and too strongly by up to 0.1 for Tb to Er and 0.2 for Tm. Gd's and Lu's, with 4f in the valence, are 0.15 and 0.2 too weak on that scale. The steps are smaller in alloys. The energy above the hull mostly cancels these steps. A frozen 4f shell overstates the lanthanides' contraction.", "Its values with spin–orbit coupling are our DFT code's without it, plus the changes that VASP finds in r²SCAN, since our DFT code can't add it with our PAW files that hold 4f electrons in the core."], "structure": {"origin_choice": 2, "cell": {"a": 4.047, "c": 8.387}, "sites": [["Pr", "2c", 0.25, 0.25, 0.3562], ["Os", "2a", 0.75, 0.25, 0], ["P", "2c", 0.25, 0.25, 0.8595], ["O", "2b", 0.75, 0.25, 0.5]], "relaxed_in": "r²SCAN", "before_relaxation": {"source": "a calculated one from the Materials Project", "space_group": "P4/nmm", "origin_choice": 2, "cell": {"a": 4.075, "c": 8.352}, "sites": [["Pr", "2c", 0.25, 0.25, 0.3566], ["Os", "2a", 0.75, 0.25, 0], ["P", "2c", 0.25, 0.25, 0.8583], ["O", "2b", 0.75, 0.25, 0.5]]}}, "values": {"formation_energy_eV_per_atom": -1.986, "energy_above_hull_meV_per_atom": 0, "band_gap_eV": 0.0, "states_at_fermi_level_per_eV_per_atom": 0.18, "unenhanced_sommerfeld_coefficient_mJ_per_K2_per_mol_of_atoms": 0.43, "density_g_per_cm3": 9.14, "volume_Å3_per_atom": 17.17, "magnetic_order_without_4f_moments": "none", "formation_energy_with_spin_orbit_eV_per_atom": -1.98, "band_gap_with_spin_orbit_eV": 0.0, "states_at_fermi_level_with_spin_orbit_per_eV_per_atom": 0.17, "dimensions_of_bonding": 3, "is_polar": false, "nearest_neighbours_Å": {"Os–P": 2.34, "Pr–O": 2.36}, "neighbours": {"Pr": "4 O at 2.36 Å and 4 P at 3.39 Å", "Os": "4 P at 2.34 Å and 4 Os at 2.86 Å [OsP₄ tetrahedron, angles 105 to 120°]", "P": "4 Os at 2.34 Å and 4 Pr at 3.39 Å", "O": "4 Pr at 2.36 Å"}, "shortest_distances_of_other_pairs_Å": {"Pr–Os": 3.61, "Pr–Pr": 3.74}, "lowest_mixture_of_other_formulas": [{"formula": "Pr2O3", "space_group": "Ia-3", "share_of_atoms": 0.417, "formation_energy_eV_per_atom": -3.548, "structure_is_from": "the Materials Project"}, {"formula": "OsP2", "space_group": "Pnnm", "share_of_atoms": 0.25, "formation_energy_eV_per_atom": -0.607, "structure_is_from": "the Materials Project"}, {"formula": "PrP", "space_group": "Fm-3m", "share_of_atoms": 0.167, "formation_energy_eV_per_atom": -1.764, "structure_is_from": "the Materials Project"}, {"formula": "Os", "share_of_atoms": 0.167}], "energy_above_that_mixture_meV_per_atom": -62}, "notes_on_the_results": {"notes": ["Through its 4 P and 4 O, Pr shares faces with 4 Pr, edges with 4 Pr and 4 Os, and corners with 4 Pr and 8 Os. Through its 4 P, Os shares edges with 4 Pr and 4 Os, and corners with 8 Pr and 4 Os (Os–P–Os 120°).", "The formation energy is relative to double hcp Pr, hcp Os, black P (measured enthalpies usually start from red P or else from white P, which lies higher) and O₂ molecules.", "The relaxed crystal is itself among the listed phases, one from the Materials Project, and the Materials Project or the COD lists a sample in its space group.", "No lower state came from starting with parallel spins.", "Its electrons could fill whole bands, but these overlap the next by at least 0.99 eV."]}, "run_times": {"relaxation_and_ground_state": ["Our DFT code, r²SCAN single point, 5 runs (8 atoms): from 8 s (64 k-points, spin-polarised) to 12 s (576 k-points) on 4 vCPUs (AMD EPYC), summing to 49 s.", "Our DFT code, r²SCAN relaxation (8 atoms, 294 k-points, 6 steps): 15 s on 4 vCPUs (AMD EPYC).", "Our DFT code, r²SCAN single point with band energies (8 atoms, 300 k-points, bands at 160 k-points): 14 s on 4 vCPUs (AMD EPYC)."]}}